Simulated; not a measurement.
{"formula": "Bi2NiMnO6", "space_group": "C2/c", "property": "electronic permittivity and Born charges", "method": {"name": "HSE06 perturbation theory, with the ions held, on the structure from r²SCAN+U (U = 2.4 eV on Ni and 1.7 eV on Mn), in its magnetic order and averaged over that order's domains", "program": "dft", "known_error": "In our tests of HSE06 on 15 magnetic insulators, beside four in which it gave no value or didn't finish, the electronic permittivity was typically 6% from the measured one, and no crystal's mean error was much over 10%, except in two compounds of Eu, whose values were 20 and 51% too high."}, "notes": ["The structure's stability wasn't tested in HSE06.", "The values leave out spin–orbit coupling.", "The remaining notes are on the crystal's structure and ground state.", "In our tests on oxides, the gap in r²SCAN with a U missed measured ones by 0.5 eV on average, and was about as often too wide as too narrow.", "r²SCAN+U can choose the wrong magnetic order, or give one to a crystal that really has none."], "caution": "Some of these results are doubtful; see the notes after them.", "structure": {"cell": {"a": 9.479, "b": 5.432, "c": 9.583, "beta": 107.8}, "sites": [["Bi", "8f", 0.1324, 0.2206, 0.6248], ["Ni", "4e", 0, 0.2379, 0.25], ["Mn", "4c", 0.25, 0.25, 0], ["O", "8f", 0.0912, 0.1938, 0.0819], ["O", "8f", 0.1512, 0.0382, 0.8426], ["O", "8f", 0.1604, 0.4648, 0.3862]], "relaxed_in": "r²SCAN+U (U = 2.4 eV on Ni and 1.7 eV on Mn)", "starting_structure": "a calculated one from the Materials Project"}, "values": {"electronic_permittivity": null, "refractive_index": null, "principal_refractive_indices": null, "birefringence": null, "reflectance_below_the_gap": null, "electronic_polarisability_Å3_per_formula_unit": null, "electronic_permittivity_tensor": null, "born_charges_e": null}, "ground_state": {"method": "r²SCAN+U", "program": "dft", "energy_above_hull_meV_per_atom": 15, "magnetic_order": "ferromagnetic"}, "notes_on_the_results": {"notes": ["The numbers that follow are only as calculated, and are too unsure to count as results. The response to a field didn't converge with the k-points of our usual mesh, and a run on a finer one gave no result.", "Electronic permittivity ε∞, with the ions held: 6.97 along b, and from 6.64 to 7.07 in the plane of a and c, with a mean of 6.89. Well below the gap and above the vibrations, the mean gives a refractive index of 2.625, and the birefringence is 0.082.", "Born charges in e, as means over directions: Bi +4.80, Ni +2.59, Mn +4.32 (principal values +3.15, +4.58 and +5.21), O1 −2.71 (principal values −3.47, −2.72 and −1.94), O2 −2.85 (principal values −4.00, −2.58 and −1.98), O3 −2.69 (principal values −3.44, −2.47 and −2.15).", "Where the gap without exact exchange is narrow or closed, as it is here, HSE06's electronic permittivity can be far off.", "The remaining notes are on the crystal's structure and ground state.", "The crystal's relaxation began in space group C2 with 20 atoms in the primitive cell, and ended within 0.03 Å of the higher symmetry of space group C2/c.", "The gap depends on the magnetic order: on the k-points of the final runs in r²SCAN+U, an order with opposed spins at +13.3 meV per Ni or Mn atom has a gap about 0.3 eV wider than the given order's."]}, "run_times": {"this_property": ["HSE06 single point (20 atoms, 32 k-points, spin-polarised): 95 s on 16 vCPUs (AMD EPYC).", "HSE06 DFPT permittivity and Born charges with their ground state (20 atoms, 32 k-points, spin-polarised): 49 min on 32 vCPUs (AMD EPYC).", "PBEsol+U single point (20 atoms, 48 k-points, spin-polarised): 29 s on 4 vCPUs (AMD EPYC).", "PBEsol+U single point (20 atoms, 192 k-points, spin-polarised): 29 s on 16 vCPUs (AMD EPYC).", "PBEsol+U single point with band energies, 2 runs (20 atoms, 192 k-points, spin-polarised): 36 s (bands at 29 k-points) and 68 s (bands at 163 k-points) on 16 vCPUs (AMD EPYC).", "HSE06 DFPT permittivity and Born charges with their ground state, unfinished (20 atoms, 147 k-points, spin-polarised): 11 h on 32 vCPUs (AMD EPYC).", "Together these used 380 vCPU-hours."]}}